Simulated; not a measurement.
{"material": "amorphous Hf₀.₈La₀.₂O₁.₉ on In₂AsP", "family": "amorphous insulators on silicon, germanium and other cubic channels", "design": {"channel": "In2AsP", "host": "Hf", "guest": "La", "share": 0.2, "nitrogen": 0}, "what": "one cell of amorphous Hf₀.₈La₀.₂O₁.₉", "formula": "Hf24La6O57", "method": "Quenched from the melt with the learned potential PET-MAD, which also gave the vibrations, and relaxed with its cell in r²SCAN (our DFT code). The gap with vibrations is from one snapshot, so its difference from the gap at rest is noisy. A gap is at Γ. It passes over one filled level for every 20 anions, and up to as many empty ones that are spread over fewer than ten atoms. The optical permittivity is from r²SCAN in VASP.", "check_against_measurements": {"summary": "This method failed its check, against internal photoemission from one group on 12 channels and photoemission from seven groups on silicon. Between channels, a change in the insulator's conduction edge over the channel's valence edge was 0.68 eV off (root mean square), where 0.5 was allowed and predicting no change gives 0.70. A change of insulator was 0.69 eV off for electrons, against 0.64, and 0.87 for holes, against 0.92. Without silica, both were about twice as far off as predicting no change. Against internal photoemission, the conduction edges of insulators other than silica lay 0.5 eV too low on silicon, on average, and 0.5 eV too high on germanium. Barriers for holes were 0.7 eV too high on average, and Al₂O₃'s and HfO₂'s on silicon 0.9 to 2.3 eV too high. Nine of the alloy channels weren't compared, SiGe among them. The channel's gap, which the barrier for electrons subtracts, is unchecked, as are the density, the permittivity and the bonds.", "properties": {}}, "caveats": ["By our own rule, a cell is partly crystallised if its cations' strongest Bragg peak is over half a perfect crystal's. Glassy ones have 0.15 to 0.4 of it, and some lie between.", "The hybrid's gaps of these glasses can miss those of real films by about 2 eV either way. Silica's is 9.9 eV against a measured 8.9 (Afanas'ev and Stesmans, 2000)."], "quench_ps": 13.8, "partly_crystallised": false, "density_g_cm3": 8.0, "optical_permittivity_zz": 3.948, "gap_ev": {"r2scan": 4.492, "hse06": 5.533, "dielectric_dependent_pbe0": 6.312, "dielectric_dependent_pbe0_with_vibrations": 5.903}, "cations": {"Hf": {"anions_around": 6.0, "median_bond_angstrom": 2.078}, "La": {"anions_around": 7.167, "median_bond_angstrom": 2.542}}, "largest_force_left_ev_angstrom": 0.028, "structure_from_learned_potential": {"lattice_angstrom": [[10.781, 0.0, 0.0], [0.0, 10.781, 0.0], [0.0, 0.0, 10.781]], "sites_fractional": [["Hf", 0.5944, 0.2197, 0.2814], ["O", 0.0411, 0.1136, 0.75], ["Hf", 0.3492, 0.3497, 0.0581], ["Hf", 0.2416, 0.1416, 0.3187], ["O", 0.2493, 0.3217, 0.389], ["Hf", 0.3646, 0.1075, 0.8135], ["La", 0.1009, 0.9895, 0.5698], ["O", 0.2732, 0.759, 0.9124], ["O", 0.7591, 0.7325, 0.0552], ["Hf", 0.1327, 0.4192, 0.265], ["La", 0.8984, 0.1565, 0.1503], ["O", 0.5597, 0.7151, 0.8466], ["Hf", 0.9677, 0.6842, 0.4365], ["O", 0.4907, 0.9694, 0.8391], ["O", 0.0348, 0.1694, 0.9847], ["O", 0.5614, 0.3259, 0.4329], ["O", 0.4653, 0.1667, 0.6547], ["O", 0.9638, 0.3876, 0.8162], ["O", 0.79, 0.3225, 0.5705], ["Hf", 0.6383, 0.2737, 0.9854], ["O", 0.2301, 0.252, 0.1643], ["Hf", 0.2146, 0.5873, 0.0285], ["O", 0.7987, 0.5548, 0.7616], ["O", 0.9706, 0.3245, 0.2896], ["O", 0.2068, 0.3915, 0.9462], ["La", 0.8855, 0.5121, 0.9855], ["Hf", 0.1333, 0.7013, 0.7561], ["O", 0.6411, 0.4631, 0.9425], ["O", 0.8599, 0.8248, 0.4909], ["O", 0.6858, 0.1826, 0.8276], ["O", 0.317, 0.96, 0.6831], ["Hf", 0.773, 0.9709, 0.4277], ["O", 0.842, 0.9542, 0.2473], ["O", 0.1247, 0.7962, 0.448], ["La", 0.3447, 0.3495, 0.5675], ["Hf", 0.027, 0.9985, 0.8957], ["O", 0.4448, 0.2287, 0.9422], ["Hf", 0.4456, 0.003, 0.5399], ["O", 0.6058, 0.6106, 0.5894], ["O", 0.3688, 0.8641, 0.4199], ["O", 0.4595, 0.8821, 0.0752], ["O", 0.0672, 0.1138, 0.3663], ["O", 0.9332, 0.7006, 0.2575], ["O", 0.0691, 0.6182, 0.9034], ["O", 0.2924, 0.4903, 0.1871], ["Hf", 0.5205, 0.7131, 0.4512], ["Hf", 0.928, 0.4626, 0.647], ["O", 0.5325, 0.3466, 0.1509], ["La", 0.6493, 0.9213, 0.9625], ["O", 0.0333, 0.6137, 0.6257], ["O", 0.3022, 0.6731, 0.693], ["O", 0.8594, 0.9721, 0.9776], ["O", 0.6479, 0.1263, 0.1111], ["O", 0.7655, 0.1764, 0.3424], ["O", 0.6374, 0.0582, 0.5419], ["O", 0.4679, 0.0959, 0.3327], ["Hf", 0.9327, 0.2377, 0.4515], ["O", 0.623, 0.5773, 0.3473], ["O", 0.0596, 0.5049, 0.1139], ["Hf", 0.2577, 0.8869, 0.0524], ["O", 0.2819, 0.9843, 0.2144], ["O", 0.2566, 0.2486, 0.7415], ["O", 0.0664, 0.8872, 0.055], ["La", 0.5529, 0.5917, 0.1276], ["O", 0.4457, 0.7232, 0.2628], ["O", 0.0582, 0.8669, 0.7592], ["O", 0.121, 0.5673, 0.3742], ["O", 0.5752, 0.3934, 0.6732], ["Hf", 0.0991, 0.2704, 0.8433], ["Hf", 0.6209, 0.5518, 0.7777], ["O", 0.6127, 0.877, 0.3652], ["O", 0.0387, 0.3342, 0.5676], ["Hf", 0.901, 0.8252, 0.1332], ["Hf", 0.2564, 0.6995, 0.3506], ["Hf", 0.4606, 0.9146, 0.2564], ["O", 0.3967, 0.5301, 0.9912], ["Hf", 0.6715, 0.4707, 0.4891], ["O", 0.2863, 0.1023, 0.4958], ["O", 0.3713, 0.6024, 0.4586], ["O", 0.8034, 0.3215, 0.0571], ["O", 0.2306, 0.0257, 0.923], ["Hf", 0.4141, 0.8024, 0.764], ["O", 0.8511, 0.534, 0.4825], ["O", 0.8941, 0.0743, 0.5314], ["O", 0.2235, 0.7275, 0.1583], ["Hf", 0.6499, 0.2142, 0.6526], ["O", 0.5114, 0.834, 0.606]]}, "structure_after_r2scan": {"lattice_angstrom": [[10.758, -0.215, 0.087], [-0.215, 10.73, -0.099], [0.087, -0.099, 10.848]], "sites_fractional": [["Hf", 0.5964, 0.2208, 0.2817], ["O", 0.04, 0.109, 0.7529], ["Hf", 0.3497, 0.3479, 0.0576], ["Hf", 0.2353, 0.1397, 0.3193], ["O", 0.2454, 0.3213, 0.3874], ["Hf", 0.3619, 0.1073, 0.8114], ["La", 0.0887, 0.9866, 0.5707], ["O", 0.276, 0.7598, 0.9112], ["O", 0.7548, 0.7269, 0.0587], ["Hf", 0.1342, 0.4179, 0.2615], ["La", 0.8943, 0.1586, 0.1484], ["O", 0.5634, 0.7219, 0.8409], ["Hf", 0.9683, 0.6864, 0.432], ["O", 0.4882, 0.9732, 0.8405], ["O", 0.0353, 0.1725, 0.9831], ["O", 0.5599, 0.3291, 0.4304], ["O", 0.4645, 0.1674, 0.6539], ["O", 0.9612, 0.389, 0.8144], ["O", 0.7892, 0.3257, 0.57], ["Hf", 0.6373, 0.2733, 0.9869], ["O", 0.2295, 0.2487, 0.1644], ["Hf", 0.2193, 0.5844, 0.0239], ["O", 0.7975, 0.5592, 0.76], ["O", 0.9705, 0.3226, 0.2904], ["O", 0.2098, 0.3886, 0.9465], ["La", 0.8859, 0.5145, 0.9864], ["Hf", 0.1361, 0.7025, 0.7571], ["O", 0.6443, 0.4615, 0.9415], ["O", 0.8687, 0.8328, 0.4886], ["O", 0.6862, 0.1834, 0.8283], ["O", 0.3154, 0.9574, 0.6825], ["Hf", 0.7729, 0.972, 0.4285], ["O", 0.8412, 0.9565, 0.2488], ["O", 0.1273, 0.7983, 0.4447], ["La", 0.3431, 0.3448, 0.5647], ["Hf", 0.0318, 0.9966, 0.8999], ["O", 0.444, 0.2292, 0.9408], ["Hf", 0.4424, 0.0033, 0.5382], ["O", 0.5981, 0.6119, 0.5932], ["O", 0.3699, 0.862, 0.4173], ["O", 0.4631, 0.8794, 0.076], ["O", 0.0606, 0.1114, 0.3647], ["O", 0.9316, 0.7021, 0.2556], ["O", 0.0746, 0.6111, 0.9002], ["O", 0.2959, 0.492, 0.1846], ["Hf", 0.5193, 0.7111, 0.4516], ["Hf", 0.9272, 0.4658, 0.6484], ["O", 0.5315, 0.3449, 0.1509], ["La", 0.6485, 0.9172, 0.9566], ["O", 0.0346, 0.6185, 0.6247], ["O", 0.3034, 0.67, 0.6925], ["O", 0.8619, 0.9676, 0.9835], ["O", 0.6468, 0.1257, 0.1111], ["O", 0.7636, 0.1757, 0.3449], ["O", 0.6369, 0.0571, 0.5454], ["O", 0.4751, 0.0928, 0.3388], ["Hf", 0.9314, 0.2404, 0.4529], ["O", 0.6252, 0.579, 0.3524], ["O", 0.0627, 0.5001, 0.1121], ["Hf", 0.2597, 0.8867, 0.0538], ["O", 0.2882, 0.9844, 0.2155], ["O", 0.2558, 0.2473, 0.7426], ["O", 0.067, 0.8844, 0.0574], ["La", 0.5569, 0.5893, 0.1333], ["O", 0.4476, 0.721, 0.2626], ["O", 0.057, 0.8645, 0.7626], ["O", 0.1154, 0.5677, 0.369], ["O", 0.5777, 0.3932, 0.6742], ["Hf", 0.0945, 0.2732, 0.84], ["Hf", 0.6198, 0.5526, 0.7812], ["O", 0.6147, 0.8749, 0.3649], ["O", 0.0395, 0.3384, 0.5699], ["Hf", 0.8977, 0.8267, 0.1351], ["Hf", 0.2575, 0.699, 0.3474], ["Hf", 0.465, 0.9137, 0.2562], ["O", 0.4028, 0.5305, 0.9893], ["Hf", 0.6703, 0.4749, 0.4937], ["O", 0.2827, 0.101, 0.4931], ["O", 0.3658, 0.6014, 0.4551], ["O", 0.8024, 0.3253, 0.0601], ["O", 0.2307, 0.0243, 0.9263], ["Hf", 0.4176, 0.8036, 0.7611], ["O", 0.8512, 0.5372, 0.4849], ["O", 0.8896, 0.0807, 0.5372], ["O", 0.2258, 0.7269, 0.1558], ["Hf", 0.6508, 0.2138, 0.6558], ["O", 0.5105, 0.8373, 0.6022]]}, "run_times": ["r²SCAN and HSE06 on the channel's crystal in our DFT code (8 atoms): 118 s on 16 vCPUs (AMD EPYC).", "melt, quench and vibrations of the glass with PET-MAD, 6 runs (87 atoms): 775 to 842 s each on 4 vCPUs (Intel Xeon).", "r²SCAN relaxation of the glass in our DFT code, 6 runs (87 atoms): 113 to 552 s each on 16 vCPUs (AMD EPYC, Intel Xeon).", "levels of the glass in our DFT code, once with HSE06 and twice with dielectric-dependent PBE0, 6 runs (87 atoms): 281 to 565 s each on 16 vCPUs (AMD EPYC).", "melt and quench of the insulator on the channel with PET-MAD, 10 runs (245 atoms): 1,143 to 1,489 s each on 16 vCPUs (AMD EPYC).", "r²SCAN relaxation of the stack in our DFT code, 10 runs (245 atoms): 342 to 859 s each on 16 vCPUs (AMD EPYC, Intel Xeon)."]}